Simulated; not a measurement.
{"formula": "MoSe2", "space_group": "P6_3/mmc", "property": "relaxed structure and ground state", "method": {"name": "r²SCAN-L", "program": "VASP 6.6.1", "in_general": "The crystal is relaxed with density functional theory in VASP, a plane-wave PAW code, using r²SCAN-L, a meta-GGA functional that takes the density's Laplacian in place of the orbitals' kinetic energy, with spin. DFT starts from a learned potential's guess (PET-MAD or PET-OMat) where that lies near the starting structure, and from the starting structure too where the guess goes far. A few collinear magnetic orders are tried wherever a moment survives, and the relaxation keeps the starting symmetry unless such an order lowers it. All this is at 0 K, for perfectly ordered crystals, without zero-point energy, spin–orbit coupling, a Hubbard U or long-range dispersion forces. VASP gives the energies, forces and stresses, and our own optimiser moves the atoms and the cell, with the stress corrected for the finite cutoff. With moments it converges badly in VASP at these settings. In our tests on 16 small magnets a tenth of its runs failed, and only four crystals had a result after four or more hours on 16 CPUs. Four elements that it doesn't take here converged in it to energies that seem too low by over 0.1 eV per atom, and a compound could do the same.", "caveats": ["In our tests this functional took one or more elements, which it isn't run on, to energies that seem too low by over 0.1 eV per atom. A compound could do the same."]}, "values": {"volume_Å3_per_atom": 21.85, "density_g_per_cm3": 6.43, "formation_energy_eV_per_atom": -0.726, "band_gap_eV": 1.11, "least_direct_gap_eV": 1.38, "magnetic_order": "none"}, "structure": {"cell": {"a": 3.331, "c": 13.643}, "sites": [["Mo", "2c", "1/3", "2/3", 0.25], ["Se", "4f", "1/3", "2/3", 0.6282]], "relaxed_in": "r²SCAN-L", "starting_structure": "a calculated one from the Materials Project", "before_relaxation": {"space_group": "P6_3/mmc", "cell": {"a": 3.322, "c": 13.543}, "sites": [["Mo", "2c", "1/3", "2/3", 0.25], ["Se", "4f", "1/3", "2/3", 0.6278]]}}, "measured": ["Measured at an unlisted temperature: a = 3.288 Å and c = 12.900 Å (James and Lavik, Acta Crystallographica 16, 1183, 1963; COD 2310945). The relaxed volume is 8.5% larger. Only the cell is compared, since that entry's coordinates are uncertain."], "notes_on_the_results": {"notes": ["Relaxed MoSe₂: space group P6_3/mmc, 6 atoms in the primitive cell, 21.85 Å³ per atom, 6.43 g/cm³", "Neighbours: Mo has 6 Se at 2.54 Å and 6 Mo at 3.33 Å [MoSe₆ trigonal prism]. Se has 3 Mo at 2.54 Å.", "The strongest bonds, judged by their lengths, form layers, and the shortest contact between those is Se–Se at 3.99 Å.", "Formation energy: −0.726 eV per atom, from bcc Mo (space group Im-3m) and trigonal Se (space group P3_121).", "Magnetism: no moments survive from a start with parallel spins.", "Band gap (r²SCAN-L): 1.11 eV, indirect, from Γ to a point near k = (0.18, 0.18, 0). The least direct gap is 1.38 eV, at K. Here k is in the reciprocal axes of the conventional cell."]}, "run_times": {"this_calculation": ["VASP, r²SCAN-L single point (6 atoms, 72 k-points, spin-polarised, light settings): 2.4 min on 4 vCPUs (AMD EPYC).", "The learned potential PET-OMat, finite-difference Hessian to precondition DFT's relaxation, 2 runs (6 atoms): 8 s each on 4 vCPUs (AMD EPYC).", "VASP, r²SCAN-L relaxation (6 atoms, 72 k-points, 4 steps): 5.7 min on 4 vCPUs (AMD EPYC).", "VASP, r²SCAN-L relaxation (6 atoms, 243 k-points, 3 steps): 2.7 min on 16 vCPUs (AMD EPYC).", "VASP, r²SCAN-L single point with band energies (6 atoms, 98 k-points, bands at 81 k-points): 3.5 min on 4 vCPUs (AMD EPYC).", "Together these used 90 vCPU-minutes."]}}